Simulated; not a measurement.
{"formula": "CrS", "space_group": "P6_3/mmc", "property": "relaxed structure and ground state", "method": {"name": "vdW-DF3-opt2", "program": "VASP 6.6.1", "in_general": "The crystal is relaxed with density functional theory in VASP, a plane-wave PAW code, using vdW-DF3-opt2, a nonlocal van der Waals functional, with spin. DFT starts from a learned potential's guess (PET-MAD or PET-OMat) where that lies near the starting structure, and from the starting structure too where the guess goes far. A few collinear magnetic orders are tried wherever a moment survives, and the relaxation keeps the starting symmetry unless such an order lowers it. All this is at 0 K, for perfectly ordered crystals, without zero-point energy, spin–orbit coupling or a Hubbard U. VASP gives the energies, forces and stresses, and our own optimiser moves the atoms and the cell, with the stress corrected for the finite cutoff.", "caveats": ["This functional's exchange is a GGA's, which makes a magnetic insulator's gap far too narrow, or closes it. In our test rev-vdW-DF2 gave NiCl₂ 1.0 eV, where HSE06 gave 4.2.", "The ground state's runs didn't search the filling of the open d or f shell, so a state of lower energy, perhaps with a gap, may have been missed."]}, "notes": ["This functional's exchange is a GGA's, which makes a magnetic insulator's gap far too narrow, or closes it. In our test rev-vdW-DF2 gave NiCl₂ 1.0 eV, where HSE06 gave 4.2."], "structure": {"cell": {"a": 3.346, "c": 5.705}, "sites": [["Cr", "2a", 0, 0, 0], ["S", "2c", "1/3", "2/3", 0.25]], "relaxed_in": "vdW-DF3-opt2", "starting_structure": "a measured one from the Crystallography Open Database", "before_relaxation": {"space_group": "C2/c", "cell": {"a": 3.826, "b": 5.913, "c": 6.089, "beta": 101.6}, "sites": [["Cr", "4a", 0, 0, 0], ["S", "4e", 0, 0.32, 0.25]]}}, "values": {"volume_Å3_per_atom": 13.83, "density_g_per_cm3": 5.05, "formation_energy_eV_per_atom": -0.573, "band_gap_eV": 0.0, "magnetic_order": "antiferromagnetic", "net_spin_moment_μB_per_formula_unit": 0.0, "largest_atomic_spin_moment_μB": 2.31}, "measured": ["The calculation began from the structure of COD 9007443 (Jellinek, Acta Crystallographica, 1957, doi:10.1107/S0365110X57002200)."], "notes_on_the_results": {"notes": ["Relaxed CrS: space group P6_3/mmc, 4 atoms in the primitive cell, 13.83 Å³ per atom, 5.05 g/cm³", "The crystal began in space group C2/c with 4 atoms in the primitive cell, and ended within 0.03 Å of this higher symmetry.", "Neighbours: Cr has 6 S at 2.40 Å and 2 Cr at 2.85 Å [CrS₆ octahedron]. S has 6 Cr at 2.40 Å.", "DFT ends in this structure both from the starting structure and from a learned potential's guess.", "Formation energy: −0.573 eV per atom, from antiferromagnetic bcc Cr (space group Im-3m) and orthorhombic S₈ (space group Fddd).", "Magnetism: antiferromagnetic, with no net moment. Spins are opposed in all of the Cr–Cr pairs at 2.85 Å and in none at 3.35 Å. The spins form alternating (001) layers, 2.9 Å apart. The moments within atomic spheres, whose radii are about 0.4 of each atom's shortest bond and so grow with it, are Cr ±2.31 μB.", "This is the lowest state found from 16 collinear starts. On the structure relaxed from parallel spins, rougher runs with fewer k-points give the states these energies in meV per Cr, by the share of Cr–Cr pairs that are opposed: this order (all at 2.78 Å, none at 3.39 Å, all at 4.38 Å and none at 5.88 Å), −75; all at 2.78 Å, 1/3 at 3.39 Å, 2/3 at 4.38 Å and 2/3 at 5.88 Å, −50; half at 2.78 Å, none at 3.39 Å, half at 4.38 Å and none at 5.88 Å, −43; all at 2.78 Å, 2/3 at 3.39 Å, 1/3 at 4.38 Å and 2/3 at 5.88 Å, −28; parallel, 0. With each relaxed and with the full k-points, this state lies 86 meV per Cr below parallel spins. The list leaves out further states, from −13.0 up.", "Band gap (vdW-DF3-opt2): none, so it is a metal. The density of states at the Fermi level, averaged over about 0.1 eV, is 0.67 per eV per atom."]}, "run_times": {"this_calculation": ["VASP, vdW-DF3-opt2 single point, 20 runs: from 19 s (4 atoms, 432 k-points, light settings) to 2.7 min (8 atoms, 192 k-points, spin-polarised, light settings) on 16 vCPUs, summing to 22 min.", "VASP, vdW-DF3-opt2 single point, 4 runs (16 atoms, spin-polarised, light settings): from 1.9 min (108 k-points) to 3.4 min (192 k-points) on 32 vCPUs, summing to 11 min.", "The learned potential PET-OMat, finite-difference Hessian to precondition DFT's relaxation, 16 runs: from 6 s to 11 s (both of those: 4 atoms) on 4 vCPUs (AMD EPYC), summing to 2.0 min.", "VASP, vdW-DF3-opt2 relaxation, 16 runs: from 95 s (4 atoms, 384 k-points, 3 steps) to 21 min (8 atoms, 144 k-points, spin-polarised, 13 steps) on 16 vCPUs, summing to 2.1 h.", "VASP, vdW-DF3-opt2 single point with band energies (4 atoms, 2,048 k-points, bands at 554 k-points, spin-polarised): 3.4 min on 16 vCPUs (AMD EPYC).", "Together these used 46 vCPU-hours."]}}